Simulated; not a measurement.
{"material": "amorphous Zr₀.₆Sc₀.₄O₁.₈ on 4H-SiC", "family": "amorphous insulators on GaN and silicon carbide", "design": {"channel": "4H-SiC", "host": "Zr", "guest": "Sc", "share": 0.4, "nitrogen": 0}, "what": "one periodic stack of amorphous Zr₀.₆Sc₀.₄O₁.₈ and 4H-SiC(0001), with two interfaces", "formula": "Sc14Zr21C120H24O75Si120", "method": "Quenched from the melt with the learned potential PET-MAD, and partly relaxed in r²SCAN with the channel's inner planes held. The barriers use this stack's line-up, HSE06 edges for the channel, and dielectric-dependent PBE0 edges for the vibrating glass. The channel is two mirrored halves, whose backs are capped with hydrogen and face each other across a gap.", "check_against_measurements": {"summary": "Barriers for holes were compared with 18 photoemission values from three groups, mostly of simple oxides on GaN. A change of insulator within one group's values was 0.63 eV off, against 1.03 eV for predicting no change, but among the metal oxides alone it was hardly better than predicting no change. Barriers for electrons failed the same check (1.6 eV off, no better than no change), and oxynitrides, the interface's own dipole and the other properties are unchecked.", "properties": {"barrier for holes": {"bar": "missed, with an error in a change of 0.63 eV, where 0.5 was allowed and predicting no change gives 1.03", "least_change_taken_as_resolved": "0.65 eV"}}, "failed": {"barrier for electrons": "an error in a change of 1.63 eV, against a bar of 0.50 and 1.60 for predicting no change"}}, "known_limit": "Against 12 measured cases on GaN and SiC, ten of this method's conduction edges were within about 0.8 eV, as often high as low. MgO's was about 3 eV too low, and that of an oxide of Al and Ti 1.5 eV too high. So a change in the barrier for electrons between insulators was no better than predicting none.", "caveats": ["By our own rule, a cell is partly crystallised if its cations' strongest Bragg peak is over half a perfect crystal's. Glassy ones have 0.15 to 0.4 of it, and some lie between.", "The hybrid's gaps of these glasses can miss those of real films by about 2 eV either way. Silica's is 9.9 eV against a measured 8.9 (Afanas'ev and Stesmans, 2000), and MgO's barriers on GaN are 2.3 eV for holes and 0.1 for electrons, against a measured 1.2 and 2.8 (Supardan and colleagues, 2019)."], "quench_ps": 13.8, "partly_crystallised": false, "strongest_bragg_peak_of_the_cations": 0.356, "barriers_ev": {"electrons": 0.886, "holes": 1.67}, "r2scan_gap_at_one_k_point_ev": 3.129, "largest_force_left_ev_angstrom": 0.043, "structure_from_learned_potential": {"lattice_angstrom": [[9.228, 5.328, 0.0], [-9.228, 5.328, 0.0], [0.0, 0.0, 43.842]], "sites_fractional": [["Si", 0.0029, 0.5056, 0.6252], ["Si", 0.1679, 0.8336, 0.6249], ["Si", 0.0034, 0.0034, 0.6251], ["Si", 0.1704, 0.3364, 0.6252], ["Si", 0.3371, 0.6699, 0.6239], ["Si", 0.338, 0.1689, 0.6237], ["Si", 0.5023, 0.5053, 0.6254], ["Si", 0.6706, 0.8367, 0.6253], ["Si", 0.5014, 0.999, 0.6255], ["Si", 0.6692, 0.3335, 0.6284], ["Si", 0.8363, 0.6685, 0.6241], ["Si", 0.8356, 0.1676, 0.6249], ["C", 0.1694, 0.6689, 0.6103], ["C", 0.3353, 0.9998, 0.6109], ["C", 0.1698, 0.1698, 0.6105], ["C", 0.3352, 0.502, 0.6107], ["C", 0.5039, 0.8352, 0.6104], ["C", 0.5053, 0.3381, 0.612], ["C", 0.6695, 0.6696, 0.611], ["C", 0.8362, 0.0019, 0.6108], ["C", 0.6676, 0.1676, 0.6118], ["C", 0.8336, 0.4998, 0.6114], ["C", 0.0025, 0.8356, 0.6108], ["C", 0.0026, 0.3366, 0.6117], ["Si", 0.1669, 0.667, 0.5674], ["Si", 0.3336, 0.9996, 0.5677], ["Si", 0.167, 0.1673, 0.5676], ["Si", 0.3335, 0.5, 0.5675], ["Si", 0.5009, 0.8339, 0.5675], ["Si", 0.5016, 0.3346, 0.5682], ["Si", 0.667, 0.6671, 0.5677], ["Si", 0.8336, 0.0002, 0.5677], ["Si", 0.6665, 0.167, 0.5682], ["Si", 0.8327, 0.4993, 0.568], ["Si", 0.0005, 0.8338, 0.5676], ["Si", 0.0004, 0.3339, 0.568], ["C", 0.1667, 0.5, 0.5534], ["C", 0.3333, 0.8333, 0.5534], ["C", 0.1667, 1.0, 0.5534], ["C", 0.3333, 0.3333, 0.5534], ["C", 0.5, 0.6667, 0.5534], ["C", 0.5, 0.1667, 0.5534], ["C", 0.6667, 0.5, 0.5534], ["C", 0.8333, 0.8333, 0.5534], ["C", 0.6667, 1.0, 0.5534], ["C", 0.8333, 0.3333, 0.5534], ["C", 0.0, 0.6667, 0.5534], ["C", 0.0, 0.1667, 0.5534], ["Si", 0.1667, 0.5, 0.5102], ["Si", 0.3333, 0.8333, 0.5102], ["Si", 0.1667, 1.0, 0.5102], ["Si", 0.3333, 0.3333, 0.5102], ["Si", 0.5, 0.6667, 0.5102], ["Si", 0.5, 0.1667, 0.5102], ["Si", 0.6667, 0.5, 0.5102], ["Si", 0.8333, 0.8333, 0.5102], ["Si", 0.6667, 1.0, 0.5102], ["Si", 0.8333, 0.3333, 0.5102], ["Si", 0.0, 0.6667, 0.5102], ["Si", 0.0, 0.1667, 0.5102], ["C", 0.1667, 0.6667, 0.4958], ["C", 0.3333, 0.0, 0.4958], ["C", 0.1667, 0.1667, 0.4958], ["C", 0.3333, 0.5, 0.4958], ["C", 0.5, 0.8333, 0.4958], ["C", 0.5, 0.3333, 0.4958], ["C", 0.6667, 0.6667, 0.4958], ["C", 0.8333, 0.0, 0.4958], ["C", 0.6667, 0.1667, 0.4958], ["C", 0.8333, 0.5, 0.4958], ["C", 0.0, 0.8333, 0.4958], ["C", 0.0, 0.3333, 0.4958], ["Si", 0.1667, 0.6667, 0.4528], ["Si", 0.3333, 0.0, 0.4528], ["Si", 0.1667, 0.1667, 0.4528], ["Si", 0.3333, 0.5, 0.4528], ["Si", 0.5, 0.8333, 0.4528], ["Si", 0.5, 0.3333, 0.4528], ["Si", 0.6667, 0.6667, 0.4528], ["Si", 0.8333, 0.0, 0.4528], ["Si", 0.6667, 0.1667, 0.4528], ["Si", 0.8333, 0.5, 0.4528], ["Si", 0.0, 0.8333, 0.4528], ["Si", 0.0, 0.3333, 0.4528], ["C", 1.0, 0.5, 0.4385], ["C", 0.1667, 0.8333, 0.4385], ["C", 0.0, 0.0, 0.4385], ["C", 0.1667, 0.3333, 0.4385], ["C", 0.3333, 0.6667, 0.4385], ["C", 0.3333, 0.1667, 0.4385], ["C", 0.5, 0.5, 0.4385], ["C", 0.6667, 0.8333, 0.4385], ["C", 0.5, 1.0, 0.4385], ["C", 0.6667, 0.3333, 0.4385], ["C", 0.8333, 0.6667, 0.4385], ["C", 0.8333, 0.1667, 0.4385], ["Si", 1.0, 0.5, 0.3954], ["Si", 0.1667, 0.8333, 0.3954], ["Si", 0.0, 0.0, 0.3954], ["Si", 0.1667, 0.3333, 0.3954], ["Si", 0.3333, 0.6667, 0.3954], ["Si", 0.3333, 0.1667, 0.3954], ["Si", 0.5, 0.5, 0.3954], ["Si", 0.6667, 0.8333, 0.3954], ["Si", 0.5, 1.0, 0.3954], ["Si", 0.6667, 0.3333, 0.3954], ["Si", 0.8333, 0.6667, 0.3954], ["Si", 0.8333, 0.1667, 0.3954], ["C", 0.1667, 0.6667, 0.381], ["C", 0.3333, 0.0, 0.381], ["C", 0.1667, 0.1667, 0.381], ["C", 0.3333, 0.5, 0.381], ["C", 0.5, 0.8333, 0.381], ["C", 0.5, 0.3333, 0.381], ["C", 0.6667, 0.6667, 0.381], ["C", 0.8333, 0.0, 0.381], ["C", 0.6667, 0.1667, 0.381], ["C", 0.8333, 0.5, 0.381], ["C", 0.0, 0.8333, 0.381], ["C", 0.0, 0.3333, 0.381], ["H", 0.1667, 0.6667, 0.3566], ["H", 0.3333, 0.0, 0.3566], ["H", 0.1667, 0.1667, 0.3566], ["H", 0.3333, 0.5, 0.3566], ["H", 0.5, 0.8333, 0.3566], ["H", 0.5, 0.3333, 0.3566], ["H", 0.6667, 0.6667, 0.3566], ["H", 0.8333, 0.0, 0.3566], ["H", 0.6667, 0.1667, 0.3566], ["H", 0.8333, 0.5, 0.3566], ["H", 0.0, 0.8333, 0.3566], ["H", 0.0, 0.3333, 0.3566], ["Si", 0.0006, 0.5036, 0.9983], ["Si", 0.1641, 0.836, 0.9997], ["Si", 0.9978, 0.0009, 0.0017], ["Si", 0.1663, 0.3358, 0.0008], ["Si", 0.331, 0.6688, 0.0001], ["Si", 0.3299, 0.1694, 0.9982], ["Si", 0.4979, 0.5028, 0.0015], ["Si", 0.6674, 0.8343, 0.0002], ["Si", 0.504, 0.0014, 0.9977], ["Si", 0.6648, 0.3376, 1.0], ["Si", 0.8316, 0.6685, 0.0004], ["Si", 0.8336, 0.1718, 0.9999], ["C", 0.1649, 0.6691, 0.0138], ["C", 0.3347, 0.0031, 0.012], ["C", 0.1653, 0.1685, 0.0145], ["C", 0.3313, 0.5024, 0.0148], ["C", 0.4993, 0.8339, 0.0138], ["C", 0.497, 0.3342, 0.0138], ["C", 0.6661, 0.6678, 0.0149], ["C", 0.8323, 0.0036, 0.0145], ["C", 0.6661, 0.1703, 0.0137], ["C", 0.8341, 0.5025, 0.0138], ["C", 0.9982, 0.8344, 0.0147], ["C", 0.0005, 0.3376, 0.0137], ["Si", 0.1661, 0.6669, 0.0572], ["Si", 0.334, 0.0008, 0.0564], ["Si", 0.1667, 0.1671, 0.0576], ["Si", 0.3329, 0.5005, 0.0577], ["Si", 0.4998, 0.8335, 0.0571], ["Si", 0.4992, 0.3329, 0.0573], ["Si", 0.6667, 0.6669, 0.0577], ["Si", 0.833, 0.0008, 0.0576], ["Si", 0.6663, 0.1671, 0.057], ["Si", 0.8338, 0.5004, 0.0572], ["Si", 0.9997, 0.8332, 0.0577], ["Si", 0.9999, 0.3343, 0.0572], ["C", 0.1667, 0.5, 0.0717], ["C", 0.3333, 0.8333, 0.0717], ["C", 0.1667, 1.0, 0.0717], ["C", 0.3333, 0.3333, 0.0717], ["C", 0.5, 0.6667, 0.0717], ["C", 0.5, 0.1667, 0.0717], ["C", 0.6667, 0.5, 0.0717], ["C", 0.8333, 0.8333, 0.0717], ["C", 0.6667, 1.0, 0.0717], ["C", 0.8333, 0.3333, 0.0717], ["C", 0.0, 0.6667, 0.0717], ["C", 0.0, 0.1667, 0.0717], ["Si", 0.1667, 0.5, 0.1149], ["Si", 0.3333, 0.8333, 0.1149], ["Si", 0.1667, 1.0, 0.1149], ["Si", 0.3333, 0.3333, 0.1149], ["Si", 0.5, 0.6667, 0.1149], ["Si", 0.5, 0.1667, 0.1149], ["Si", 0.6667, 0.5, 0.1149], ["Si", 0.8333, 0.8333, 0.1149], ["Si", 0.6667, 1.0, 0.1149], ["Si", 0.8333, 0.3333, 0.1149], ["Si", 0.0, 0.6667, 0.1149], ["Si", 0.0, 0.1667, 0.1149], ["C", 0.1667, 0.6667, 0.1292], ["C", 0.3333, 0.0, 0.1292], ["C", 0.1667, 0.1667, 0.1292], ["C", 0.3333, 0.5, 0.1292], ["C", 0.5, 0.8333, 0.1292], ["C", 0.5, 0.3333, 0.1292], ["C", 0.6667, 0.6667, 0.1292], ["C", 0.8333, 0.0, 0.1292], ["C", 0.6667, 0.1667, 0.1292], ["C", 0.8333, 0.5, 0.1292], ["C", 0.0, 0.8333, 0.1292], ["C", 0.0, 0.3333, 0.1292], ["Si", 0.1667, 0.6667, 0.1723], ["Si", 0.3333, 0.0, 0.1723], ["Si", 0.1667, 0.1667, 0.1723], ["Si", 0.3333, 0.5, 0.1723], ["Si", 0.5, 0.8333, 0.1723], ["Si", 0.5, 0.3333, 0.1723], ["Si", 0.6667, 0.6667, 0.1723], ["Si", 0.8333, 0.0, 0.1723], ["Si", 0.6667, 0.1667, 0.1723], ["Si", 0.8333, 0.5, 0.1723], ["Si", 0.0, 0.8333, 0.1723], ["Si", 0.0, 0.3333, 0.1723], ["C", 1.0, 0.5, 0.1865], ["C", 0.1667, 0.8333, 0.1865], ["C", 0.0, 0.0, 0.1865], ["C", 0.1667, 0.3333, 0.1865], ["C", 0.3333, 0.6667, 0.1865], ["C", 0.3333, 0.1667, 0.1865], ["C", 0.5, 0.5, 0.1865], ["C", 0.6667, 0.8333, 0.1865], ["C", 0.5, 1.0, 0.1865], ["C", 0.6667, 0.3333, 0.1865], ["C", 0.8333, 0.6667, 0.1865], ["C", 0.8333, 0.1667, 0.1865], ["Si", 1.0, 0.5, 0.2297], ["Si", 0.1667, 0.8333, 0.2297], ["Si", 0.0, 0.0, 0.2297], ["Si", 0.1667, 0.3333, 0.2297], ["Si", 0.3333, 0.6667, 0.2297], ["Si", 0.3333, 0.1667, 0.2297], ["Si", 0.5, 0.5, 0.2297], ["Si", 0.6667, 0.8333, 0.2297], ["Si", 0.5, 1.0, 0.2297], ["Si", 0.6667, 0.3333, 0.2297], ["Si", 0.8333, 0.6667, 0.2297], ["Si", 0.8333, 0.1667, 0.2297], ["C", 0.1667, 0.6667, 0.2441], ["C", 0.3333, 0.0, 0.2441], ["C", 0.1667, 0.1667, 0.2441], ["C", 0.3333, 0.5, 0.2441], ["C", 0.5, 0.8333, 0.2441], ["C", 0.5, 0.3333, 0.2441], ["C", 0.6667, 0.6667, 0.2441], ["C", 0.8333, 0.0, 0.2441], ["C", 0.6667, 0.1667, 0.2441], ["C", 0.8333, 0.5, 0.2441], ["C", 0.0, 0.8333, 0.2441], ["C", 0.0, 0.3333, 0.2441], ["H", 0.1667, 0.6667, 0.2685], ["H", 0.3333, 0.0, 0.2685], ["H", 0.1667, 0.1667, 0.2685], ["H", 0.3333, 0.5, 0.2685], ["H", 0.5, 0.8333, 0.2685], ["H", 0.5, 0.3333, 0.2685], ["H", 0.6667, 0.6667, 0.2685], ["H", 0.8333, 0.0, 0.2685], ["H", 0.6667, 0.1667, 0.2685], ["H", 0.8333, 0.5, 0.2685], ["H", 0.0, 0.8333, 0.2685], ["H", 0.0, 0.3333, 0.2685], ["Zr", 0.1653, 0.7, 0.9303], ["O", 0.4925, 0.5246, 0.9065], ["O", 0.6729, 0.3259, 0.6658], ["O", 0.8586, 0.7396, 0.7225], ["Zr", 0.7965, 0.9787, 0.8642], ["O", 0.503, 0.5285, 0.6628], ["O", 0.1359, 0.6385, 0.7863], ["O", 0.474, 0.0104, 0.8614], ["Zr", 0.9341, 0.8295, 0.9285], ["Zr", 0.258, 0.0028, 0.7516], ["Zr", 0.3975, 0.4004, 0.8672], ["O", 0.6543, 0.0256, 0.7782], ["O", 0.4668, 0.7417, 0.7902], ["Sc", 0.5826, 0.8301, 0.7527], ["Sc", 0.0754, 0.5, 0.7515], ["O", 0.7845, 0.7816, 0.8466], ["O", 0.2393, 0.6154, 0.7146], ["O", 0.9067, 0.3452, 0.7769], ["Zr", 0.595, 0.2836, 0.7126], ["O", 0.8799, 0.9989, 0.9113], ["O", 0.1063, 0.0533, 0.7267], ["O", 0.3157, 0.6573, 0.9624], ["O", 0.7298, 0.1761, 0.9067], ["O", 0.2988, 0.8556, 0.9011], ["Sc", 0.6786, 0.0058, 0.6913], ["O", 0.9854, 0.0824, 0.8462], ["O", 0.2649, 0.6036, 0.9039], ["O", 0.9864, 0.1127, 0.776], ["O", 0.5967, 0.5016, 0.8458], ["O", 0.5284, 0.998, 0.9611], ["O", 0.8242, 0.6708, 0.9627], ["O", 0.1484, 0.8278, 0.9623], ["Zr", 0.1483, 0.1567, 0.9341], ["O", 0.839, 0.5816, 0.7875], ["O", 0.8028, 0.4194, 0.8465], ["O", 0.7315, 0.2003, 0.7159], ["O", 0.8358, 0.1648, 0.6625], ["O", 0.4927, 0.5076, 0.964], ["O", 0.4422, 0.2306, 0.8802], ["Zr", 0.5214, 0.9833, 0.8139], ["Zr", 0.3481, 0.5256, 0.6956], ["Sc", 0.9185, 0.9194, 0.7522], ["Sc", 0.2821, 0.5953, 0.8063], ["O", 0.5898, 0.8551, 0.8396], ["O", 0.2838, 0.1849, 0.7747], ["O", 0.3405, 0.1667, 0.6608], ["Zr", 0.8151, 0.6045, 0.8669], ["O", 0.569, 0.2099, 0.818], ["O", 0.7413, 0.1256, 0.8455], ["O", 0.3411, 0.6744, 0.6615], ["Zr", 0.3332, 0.5037, 0.9335], ["O", 0.2166, 0.4482, 0.7728], ["O", 0.5287, 0.5104, 0.7872], ["Sc", 0.7747, 0.3785, 0.8006], ["O", 0.0007, 0.5038, 0.9599], ["O", 0.2994, 0.7749, 0.8338], ["O", 0.2048, 0.9902, 0.8363], ["Zr", 0.1246, 0.7888, 0.8116], ["O", 0.7282, 0.7741, 0.7758], ["Sc", 0.1679, 0.2665, 0.7524], ["Zr", 0.985, 0.6824, 0.6958], ["O", 0.1678, 0.8215, 0.7212], ["O", 0.59, 0.8669, 0.8983], ["O", 0.9282, 0.5066, 0.7195], ["O", 0.2308, 0.3192, 0.9039], ["O", 0.778, 0.9674, 0.7276], ["O", 0.6686, 0.3562, 0.9624], ["Zr", 0.1885, 0.1592, 0.6871], ["O", 0.677, 0.8416, 0.6631], ["O", 0.4969, 0.9815, 0.663], ["O", 0.1355, 0.9953, 0.9085], ["O", 0.1639, 0.8206, 0.6627], ["O", 0.9996, 0.9973, 0.964], ["Zr", 0.6559, 0.2333, 0.8677], ["O", 0.0024, 0.518, 0.6626], ["O", 0.6185, 0.3395, 0.7614], ["O", 0.0229, 0.3018, 0.7249], ["Sc", 0.6506, 0.5218, 0.9329], ["O", 0.0162, 0.0153, 0.6622], ["Zr", 0.4082, 0.775, 0.873], ["O", 0.4982, 0.904, 0.7195], ["Sc", 0.9184, 0.3413, 0.6916], ["O", 0.3464, 0.9494, 0.7855], ["O", 0.394, 0.1207, 0.7173], ["O", 0.764, 0.6971, 0.9048], ["Sc", 0.1134, 0.0976, 0.8142], ["O", 0.7309, 0.4279, 0.9028], ["Sc", 0.4576, 0.3052, 0.8], ["Zr", 0.6869, 0.9924, 0.9342], ["O", 0.18, 0.3387, 0.6633], ["O", 0.6805, 0.8402, 0.9632], ["Sc", 0.8133, 0.3445, 0.9357], ["O", 0.5299, 0.6606, 0.7196], ["O", 0.173, 0.3374, 0.9626], ["O", 0.393, 0.5819, 0.8463], ["O", 0.3103, 0.1755, 0.9609], ["Sc", 0.8366, 0.1606, 0.7554], ["Zr", 0.327, 0.8206, 0.6934], ["Zr", 0.6977, 0.5684, 0.7573], ["O", 0.642, 0.4879, 0.7123], ["Sc", 0.6846, 0.6784, 0.6899], ["O", 0.3024, 0.3396, 0.7151], ["Zr", 0.294, 0.0191, 0.8764], ["Zr", 0.608, 0.6849, 0.8194], ["O", 0.9964, 0.6868, 0.9094], ["O", 0.8333, 0.1813, 0.9623], ["O", 0.8411, 0.6733, 0.6619], ["O", 0.0038, 0.7057, 0.8473], ["O", 0.2961, 0.2846, 0.83], ["O", 0.0677, 0.9038, 0.7812]]}, "structure_after_r2scan": {"lattice_angstrom": [[9.228, 5.328, 0.0], [-9.228, 5.328, 0.0], [0.0, 0.0, 43.842]], "sites_fractional": [["Si", 0.0005, 0.5022, 0.6254], ["Si", 0.1654, 0.8307, 0.625], ["Si", 0.0029, 0.0007, 0.625], ["Si", 0.1689, 0.3322, 0.6253], ["Si", 0.3348, 0.6663, 0.6238], ["Si", 0.3373, 0.1674, 0.6238], ["Si", 0.4999, 0.5019, 0.6252], ["Si", 0.6687, 0.8334, 0.6252], ["Si", 0.4986, 0.9956, 0.6256], ["Si", 0.6676, 0.33, 0.6281], ["Si", 0.834, 0.6654, 0.624], ["Si", 0.8329, 0.1635, 0.6251], ["C", 0.1675, 0.666, 0.6105], ["C", 0.3333, 0.9976, 0.6111], ["C", 0.1689, 0.1671, 0.6103], ["C", 0.333, 0.499, 0.6105], ["C", 0.5018, 0.8322, 0.6105], ["C", 0.5042, 0.3359, 0.6118], ["C", 0.6677, 0.6667, 0.6109], ["C", 0.8351, 0.9992, 0.6109], ["C", 0.6656, 0.1642, 0.6117], ["C", 0.8323, 0.4974, 0.6113], ["C", 0.0006, 0.8327, 0.6108], ["C", 0.0008, 0.3333, 0.6121], ["Si", 0.1665, 0.6664, 0.5676], ["Si", 0.3332, 0.9991, 0.5678], ["Si", 0.1669, 0.1669, 0.5675], ["Si", 0.333, 0.4995, 0.5676], ["Si", 0.5006, 0.8334, 0.5676], ["Si", 0.5015, 0.3343, 0.5682], ["Si", 0.6667, 0.6666, 0.5677], ["Si", 0.8335, 0.9997, 0.5678], ["Si", 0.6661, 0.1662, 0.5683], ["Si", 0.8325, 0.4988, 0.5681], ["Si", 0.0003, 0.8333, 0.5677], ["Si", 0.0001, 0.3334, 0.5682], ["C", 0.1667, 0.5, 0.5534], ["C", 0.3333, 0.8333, 0.5534], ["C", 0.1667, 1.0, 0.5534], ["C", 0.3333, 0.3333, 0.5534], ["C", 0.5, 0.6667, 0.5534], ["C", 0.5, 0.1667, 0.5534], ["C", 0.6667, 0.5, 0.5534], ["C", 0.8333, 0.8333, 0.5534], ["C", 0.6667, 1.0, 0.5534], ["C", 0.8333, 0.3333, 0.5534], ["C", 0.0, 0.6667, 0.5534], ["C", 0.0, 0.1667, 0.5534], ["Si", 0.1667, 0.5, 0.5102], ["Si", 0.3333, 0.8333, 0.5102], ["Si", 0.1667, 1.0, 0.5102], ["Si", 0.3333, 0.3333, 0.5102], ["Si", 0.5, 0.6667, 0.5102], ["Si", 0.5, 0.1667, 0.5102], ["Si", 0.6667, 0.5, 0.5102], ["Si", 0.8333, 0.8333, 0.5102], ["Si", 0.6667, 1.0, 0.5102], ["Si", 0.8333, 0.3333, 0.5102], ["Si", 0.0, 0.6667, 0.5102], ["Si", 0.0, 0.1667, 0.5102], ["C", 0.1667, 0.6667, 0.4958], ["C", 0.3333, 0.0, 0.4958], ["C", 0.1667, 0.1667, 0.4958], ["C", 0.3333, 0.5, 0.4958], ["C", 0.5, 0.8333, 0.4958], ["C", 0.5, 0.3333, 0.4958], ["C", 0.6667, 0.6667, 0.4958], ["C", 0.8333, 0.0, 0.4958], ["C", 0.6667, 0.1667, 0.4958], ["C", 0.8333, 0.5, 0.4958], ["C", 0.0, 0.8333, 0.4958], ["C", 0.0, 0.3333, 0.4958], ["Si", 0.1667, 0.6667, 0.4528], ["Si", 0.3333, 0.0, 0.4528], ["Si", 0.1667, 0.1667, 0.4528], ["Si", 0.3333, 0.5, 0.4528], ["Si", 0.5, 0.8333, 0.4528], ["Si", 0.5, 0.3333, 0.4528], ["Si", 0.6667, 0.6667, 0.4528], ["Si", 0.8333, 0.0, 0.4528], ["Si", 0.6667, 0.1667, 0.4528], ["Si", 0.8333, 0.5, 0.4528], ["Si", 0.0, 0.8333, 0.4528], ["Si", 0.0, 0.3333, 0.4528], ["C", 1.0, 0.5, 0.4385], ["C", 0.1667, 0.8333, 0.4385], ["C", 0.0, 0.0, 0.4385], ["C", 0.1667, 0.3333, 0.4385], ["C", 0.3333, 0.6667, 0.4385], ["C", 0.3333, 0.1667, 0.4385], ["C", 0.5, 0.5, 0.4385], ["C", 0.6667, 0.8333, 0.4385], ["C", 0.5, 1.0, 0.4385], ["C", 0.6667, 0.3333, 0.4385], ["C", 0.8333, 0.6667, 0.4385], ["C", 0.8333, 0.1667, 0.4385], ["Si", 1.0, 0.5, 0.3954], ["Si", 0.1667, 0.8333, 0.3954], ["Si", 0.0, 0.0, 0.3954], ["Si", 0.1667, 0.3333, 0.3954], ["Si", 0.3333, 0.6667, 0.3954], ["Si", 0.3333, 0.1667, 0.3954], ["Si", 0.5, 0.5, 0.3954], ["Si", 0.6667, 0.8333, 0.3954], ["Si", 0.5, 1.0, 0.3954], ["Si", 0.6667, 0.3333, 0.3954], ["Si", 0.8333, 0.6667, 0.3954], ["Si", 0.8333, 0.1667, 0.3954], ["C", 0.1667, 0.6667, 0.381], ["C", 0.3333, 0.0, 0.381], ["C", 0.1667, 0.1667, 0.381], ["C", 0.3333, 0.5, 0.381], ["C", 0.5, 0.8333, 0.381], ["C", 0.5, 0.3333, 0.381], ["C", 0.6667, 0.6667, 0.381], ["C", 0.8333, 0.0, 0.381], ["C", 0.6667, 0.1667, 0.381], ["C", 0.8333, 0.5, 0.381], ["C", 0.0, 0.8333, 0.381], ["C", 0.0, 0.3333, 0.381], ["H", 0.1667, 0.6667, 0.3566], ["H", 0.3333, 0.0, 0.3566], ["H", 0.1667, 0.1667, 0.3566], ["H", 0.3333, 0.5, 0.3566], ["H", 0.5, 0.8333, 0.3566], ["H", 0.5, 0.3333, 0.3566], ["H", 0.6667, 0.6667, 0.3566], ["H", 0.8333, 0.0, 0.3566], ["H", 0.6667, 0.1667, 0.3566], ["H", 0.8333, 0.5, 0.3566], ["H", 0.0, 0.8333, 0.3566], ["H", 0.0, 0.3333, 0.3566], ["Si", 0.9991, 0.5007, 0.9984], ["Si", 0.164, 0.8339, 0.9999], ["Si", 0.997, 0.9989, 0.0013], ["Si", 0.1657, 0.3333, 0.0008], ["Si", 0.3303, 0.6665, 0.0001], ["Si", 0.3319, 0.1672, 0.9992], ["Si", 0.4973, 0.5012, 0.0015], ["Si", 0.6662, 0.8322, 0.0003], ["Si", 0.5024, 0.9989, 0.998], ["Si", 0.6645, 0.3357, 0.0001], ["Si", 0.8301, 0.6666, 0.0002], ["Si", 0.832, 0.1689, 0.9996], ["C", 0.1641, 0.6669, 0.0139], ["C", 0.3342, 0.0006, 0.0126], ["C", 0.1652, 0.1662, 0.0144], ["C", 0.3307, 0.5003, 0.0148], ["C", 0.4985, 0.8319, 0.0139], ["C", 0.4976, 0.3334, 0.0141], ["C", 0.6652, 0.6662, 0.0149], ["C", 0.8319, 0.0018, 0.0143], ["C", 0.6652, 0.1683, 0.0137], ["C", 0.8334, 0.501, 0.0137], ["C", 0.9975, 0.8328, 0.0145], ["C", 0.9994, 0.3348, 0.0135], ["Si", 0.1659, 0.6664, 0.0571], ["Si", 0.3339, 0.0002, 0.0566], ["Si", 0.1664, 0.1665, 0.0575], ["Si", 0.3328, 0.5002, 0.0577], ["Si", 0.4995, 0.833, 0.057], ["Si", 0.4995, 0.3329, 0.0573], ["Si", 0.6664, 0.6666, 0.0576], ["Si", 0.833, 0.0005, 0.0574], ["Si", 0.6661, 0.1667, 0.0569], ["Si", 0.8338, 0.5002, 0.0571], ["Si", 0.9994, 0.8329, 0.0575], ["Si", 0.9997, 0.3337, 0.0571], ["C", 0.1667, 0.5, 0.0717], ["C", 0.3333, 0.8333, 0.0717], ["C", 0.1667, 1.0, 0.0717], ["C", 0.3333, 0.3333, 0.0717], ["C", 0.5, 0.6667, 0.0717], ["C", 0.5, 0.1667, 0.0717], ["C", 0.6667, 0.5, 0.0717], ["C", 0.8333, 0.8333, 0.0717], ["C", 0.6667, 1.0, 0.0717], ["C", 0.8333, 0.3333, 0.0717], ["C", 0.0, 0.6667, 0.0717], ["C", 0.0, 0.1667, 0.0717], ["Si", 0.1667, 0.5, 0.1149], ["Si", 0.3333, 0.8333, 0.1149], ["Si", 0.1667, 1.0, 0.1149], ["Si", 0.3333, 0.3333, 0.1149], ["Si", 0.5, 0.6667, 0.1149], ["Si", 0.5, 0.1667, 0.1149], ["Si", 0.6667, 0.5, 0.1149], ["Si", 0.8333, 0.8333, 0.1149], ["Si", 0.6667, 1.0, 0.1149], ["Si", 0.8333, 0.3333, 0.1149], ["Si", 0.0, 0.6667, 0.1149], ["Si", 0.0, 0.1667, 0.1149], ["C", 0.1667, 0.6667, 0.1292], ["C", 0.3333, 0.0, 0.1292], ["C", 0.1667, 0.1667, 0.1292], ["C", 0.3333, 0.5, 0.1292], ["C", 0.5, 0.8333, 0.1292], ["C", 0.5, 0.3333, 0.1292], ["C", 0.6667, 0.6667, 0.1292], ["C", 0.8333, 0.0, 0.1292], ["C", 0.6667, 0.1667, 0.1292], ["C", 0.8333, 0.5, 0.1292], ["C", 0.0, 0.8333, 0.1292], ["C", 0.0, 0.3333, 0.1292], ["Si", 0.1667, 0.6667, 0.1723], ["Si", 0.3333, 0.0, 0.1723], ["Si", 0.1667, 0.1667, 0.1723], ["Si", 0.3333, 0.5, 0.1723], ["Si", 0.5, 0.8333, 0.1723], ["Si", 0.5, 0.3333, 0.1723], ["Si", 0.6667, 0.6667, 0.1723], ["Si", 0.8333, 0.0, 0.1723], ["Si", 0.6667, 0.1667, 0.1723], ["Si", 0.8333, 0.5, 0.1723], ["Si", 0.0, 0.8333, 0.1723], ["Si", 0.0, 0.3333, 0.1723], ["C", 1.0, 0.5, 0.1865], ["C", 0.1667, 0.8333, 0.1865], ["C", 0.0, 0.0, 0.1865], ["C", 0.1667, 0.3333, 0.1865], ["C", 0.3333, 0.6667, 0.1865], ["C", 0.3333, 0.1667, 0.1865], ["C", 0.5, 0.5, 0.1865], ["C", 0.6667, 0.8333, 0.1865], ["C", 0.5, 1.0, 0.1865], ["C", 0.6667, 0.3333, 0.1865], ["C", 0.8333, 0.6667, 0.1865], ["C", 0.8333, 0.1667, 0.1865], ["Si", 1.0, 0.5, 0.2297], ["Si", 0.1667, 0.8333, 0.2297], ["Si", 0.0, 0.0, 0.2297], ["Si", 0.1667, 0.3333, 0.2297], ["Si", 0.3333, 0.6667, 0.2297], ["Si", 0.3333, 0.1667, 0.2297], ["Si", 0.5, 0.5, 0.2297], ["Si", 0.6667, 0.8333, 0.2297], ["Si", 0.5, 1.0, 0.2297], ["Si", 0.6667, 0.3333, 0.2297], ["Si", 0.8333, 0.6667, 0.2297], ["Si", 0.8333, 0.1667, 0.2297], ["C", 0.1667, 0.6667, 0.2441], ["C", 0.3333, 0.0, 0.2441], ["C", 0.1667, 0.1667, 0.2441], ["C", 0.3333, 0.5, 0.2441], ["C", 0.5, 0.8333, 0.2441], ["C", 0.5, 0.3333, 0.2441], ["C", 0.6667, 0.6667, 0.2441], ["C", 0.8333, 0.0, 0.2441], ["C", 0.6667, 0.1667, 0.2441], ["C", 0.8333, 0.5, 0.2441], ["C", 0.0, 0.8333, 0.2441], ["C", 0.0, 0.3333, 0.2441], ["H", 0.1667, 0.6667, 0.2685], ["H", 0.3333, 0.0, 0.2685], ["H", 0.1667, 0.1667, 0.2685], ["H", 0.3333, 0.5, 0.2685], ["H", 0.5, 0.8333, 0.2685], ["H", 0.5, 0.3333, 0.2685], ["H", 0.6667, 0.6667, 0.2685], ["H", 0.8333, 0.0, 0.2685], ["H", 0.6667, 0.1667, 0.2685], ["H", 0.8333, 0.5, 0.2685], ["H", 0.0, 0.8333, 0.2685], ["H", 0.0, 0.3333, 0.2685], ["Zr", 0.1576, 0.6928, 0.9309], ["O", 0.4854, 0.5125, 0.9064], ["O", 0.6726, 0.3199, 0.6655], ["O", 0.8447, 0.7248, 0.7221], ["Zr", 0.7806, 0.9604, 0.864], ["O", 0.4974, 0.522, 0.6625], ["O", 0.1191, 0.6217, 0.7866], ["O", 0.4613, 0.9964, 0.8608], ["Zr", 0.9229, 0.8244, 0.9276], ["Zr", 0.2409, 0.9866, 0.7515], ["Zr", 0.3851, 0.3861, 0.8675], ["O", 0.6393, 0.0081, 0.7784], ["O", 0.449, 0.7221, 0.7899], ["Sc", 0.5662, 0.8138, 0.7526], ["Sc", 0.0612, 0.4859, 0.7516], ["O", 0.767, 0.7628, 0.8459], ["O", 0.2299, 0.6018, 0.7146], ["O", 0.8898, 0.3302, 0.7764], ["Zr", 0.577, 0.268, 0.7113], ["O", 0.8591, 0.9779, 0.9101], ["O", 0.0911, 0.0378, 0.7267], ["O", 0.3141, 0.6529, 0.9625], ["O", 0.7203, 0.1672, 0.9071], ["O", 0.2872, 0.8437, 0.9005], ["Sc", 0.6692, 0.9954, 0.6909], ["O", 0.9697, 0.0632, 0.8459], ["O", 0.2543, 0.5926, 0.9044], ["O", 0.9699, 0.096, 0.7757], ["O", 0.5816, 0.4847, 0.8449], ["O", 0.5224, 0.9934, 0.9613], ["O", 0.8199, 0.6679, 0.9625], ["O", 0.1512, 0.8259, 0.9627], ["Zr", 0.1611, 0.1521, 0.9358], ["O", 0.8174, 0.564, 0.7864], ["O", 0.7872, 0.4033, 0.8458], ["O", 0.716, 0.1873, 0.7157], ["O", 0.8291, 0.1567, 0.6626], ["O", 0.4909, 0.5042, 0.9641], ["O", 0.4308, 0.2166, 0.8802], ["Zr", 0.5043, 0.9674, 0.8136], ["Zr", 0.3368, 0.5117, 0.6949], ["Sc", 0.9021, 0.9026, 0.7521], ["Sc", 0.2645, 0.5776, 0.807], ["O", 0.5747, 0.8391, 0.8392], ["O", 0.2664, 0.1682, 0.775], ["O", 0.3451, 0.1699, 0.6608], ["Zr", 0.7989, 0.5887, 0.8662], ["O", 0.5548, 0.1936, 0.8173], ["O", 0.7303, 0.111, 0.8464], ["O", 0.3354, 0.6667, 0.6615], ["Zr", 0.3296, 0.4988, 0.9337], ["O", 0.1959, 0.4283, 0.774], ["O", 0.5097, 0.492, 0.7867], ["Sc", 0.7577, 0.364, 0.7997], ["O", 0.997, 0.4982, 0.9601], ["O", 0.2853, 0.7603, 0.8336], ["O", 0.1915, 0.9753, 0.8359], ["Zr", 0.1119, 0.7747, 0.8117], ["O", 0.7108, 0.7574, 0.7754], ["Sc", 0.151, 0.2511, 0.7524], ["Zr", 0.9751, 0.671, 0.6956], ["O", 0.1561, 0.8051, 0.7215], ["O", 0.574, 0.8558, 0.8988], ["O", 0.9159, 0.4951, 0.7196], ["O", 0.2261, 0.3103, 0.9047], ["O", 0.7636, 0.9531, 0.7276], ["O", 0.6682, 0.352, 0.9625], ["Zr", 0.1887, 0.1473, 0.688], ["O", 0.6721, 0.8349, 0.663], ["O", 0.4904, 0.9752, 0.6632], ["O", 0.127, 0.9881, 0.9083], ["O", 0.1593, 0.8163, 0.6628], ["O", 0.9996, 0.9967, 0.9635], ["Zr", 0.6444, 0.2183, 0.8676], ["O", 0.9968, 0.5113, 0.6629], ["O", 0.598, 0.3216, 0.7601], ["O", 0.0072, 0.2884, 0.725], ["Sc", 0.6455, 0.5126, 0.933], ["O", 0.0184, 0.0111, 0.6621], ["Zr", 0.3957, 0.7614, 0.8729], ["O", 0.487, 0.8925, 0.7192], ["Sc", 0.9035, 0.3314, 0.6917], ["O", 0.3325, 0.9334, 0.7848], ["O", 0.3705, 0.1059, 0.7161], ["O", 0.7542, 0.6843, 0.9043], ["Sc", 0.0991, 0.0824, 0.814], ["O", 0.7236, 0.4178, 0.9026], ["Sc", 0.4409, 0.2885, 0.8], ["Zr", 0.6771, 0.9846, 0.9342], ["O", 0.1805, 0.3313, 0.6633], ["O", 0.6778, 0.837, 0.9633], ["Sc", 0.8101, 0.3379, 0.9353], ["O", 0.5207, 0.6469, 0.7195], ["O", 0.1735, 0.3317, 0.9627], ["O", 0.3772, 0.5653, 0.8465], ["O", 0.3211, 0.1724, 0.9617], ["Sc", 0.8203, 0.1448, 0.7553], ["Zr", 0.3172, 0.8084, 0.6931], ["Zr", 0.6765, 0.5501, 0.7562], ["O", 0.6277, 0.4723, 0.711], ["Sc", 0.6756, 0.6693, 0.6894], ["O", 0.2906, 0.3281, 0.716], ["Zr", 0.2818, 0.0055, 0.8761], ["Zr", 0.5914, 0.6673, 0.8186], ["O", 0.9894, 0.6818, 0.9105], ["O", 0.8283, 0.1755, 0.962], ["O", 0.8348, 0.6675, 0.6618], ["O", 0.9878, 0.6891, 0.8467], ["O", 0.2813, 0.2672, 0.8306], ["O", 0.0523, 0.8868, 0.781]]}, "definitions": "The barrier for holes is the channel's valence edge less the insulator's, and that for electrons is the insulator's conduction edge less the channel's. By our own rule, the glass's valence edge passes over one filled level for every 20 anions, which in oxides usually puts it 0.2 to 0.7 eV under the highest, and with nitrogen can put it further. Its conduction edge passes over up to as many empty levels that are spread over fewer than ten atoms.", "run_times": ["r²SCAN and HSE06 on the channel's crystal (8 atoms): 8 s on 16 vCPUs (Intel Xeon).", "melt, quench and vibrations of the glass with PET-MAD, 6 runs (98 atoms): 1,811 to 2,428 s each on 4 vCPUs (AMD EPYC).", "r²SCAN relaxation of the glass in the DFT code, 6 runs (98 atoms): 125 to 551 s each on 16 vCPUs (AMD EPYC, Intel Xeon).", "levels of the glass in the DFT code, once with HSE06 and twice with dielectric-dependent PBE0, 6 runs (98 atoms): 196 to 336 s each on 16 vCPUs (AMD EPYC, Intel Xeon).", "melt and quench of the insulator on the channel with PET-MAD, 10 runs (278 atoms): 1,213 to 1,682 s each on 16 vCPUs (AMD EPYC).", "r²SCAN relaxation of the stack in the DFT code, 10 runs (374 atoms): 257 to 513 s each on 16 vCPUs (Intel Xeon)."]}